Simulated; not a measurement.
{"series": "The ions of MoCpₙF, in the gas", "what_changes": "the number of Cp ligands, n", "about": "These values are gathered from the members' own records, and the series may have further members that aren't given here. A pair of members is compared in the methods that have both. The methods disagree on it if two put it in opposite orders, each by more than any stated margin, and it's otherwise too close to tell if one is within that margin. Signs are counted likewise. A percentage is null where the mean size is within the margin. Agreement between methods doesn't show that they're right.", "quantities": [{"quantity": "the vertical ionisation energy, in eV", "methods_and_checks": ["Single points in PySCF, in a triple-zeta basis with diffuse functions (quadruple zeta for CCSD(T)), on ωB97X-D3(BJ) structures, with a shared spin–orbit shift and, unless the value is vertical, zero-point energy. A member may never have been made. The check that follows covers only the members that are marked as within it. On 24 measured vertical ionisation energies of transition metals' compounds (d⁰ and d¹⁰ halides and oxides, metallocenes and two carbonyls), ωB97M-V is off by a mean of 0.22 eV (2.3%), which passes the limit of 5% that was set beforehand, as do its trends."], "members": [{"member": "MoF", "ωB97M-V": 7.91, "PBE0-D3(BJ)": 8.11, "r²SCAN-D4": 8.31, "B2GP-PLYP-D3(BJ)": 7.95, "CCSD(T)": 8.05}, {"member": "MoCpF", "ωB97M-V": 6.82, "PBE0-D3(BJ)": 6.71, "r²SCAN-D4": 6.69, "B2GP-PLYP-D3(BJ)": 6.8, "CCSD(T)": 6.83}, {"member": "MoCp2F", "note": "In ωB97M-V, MoCp2F⁺ at the neutral's structure is a mixture of spins (⟨S²⟩ is 0.28, against 0.00 for a pure singlet), and no energy is corrected for that.", "ωB97M-V": 6.24, "PBE0-D3(BJ)": 6.19, "r²SCAN-D4": 6.13, "B2GP-PLYP-D3(BJ)": 6.19}], "agreement": {"margin": 0.05, "all methods": {"on_each_member's_sign": {"agree": 3, "disagree": 0}, "on_each_pair's_order": {"agree": 3, "disagree": 0}}, "PBE0-D3(BJ) against ωB97M-V": {"on_each_member's_sign": {"agree": 3, "disagree": 0}, "on_each_pair's_order": {"agree": 3, "disagree": 0}, "mean_difference": 0.0133, "mean_absolute_difference_as_percent_of_the_mean_size": 1.7, "mean_absolute_difference_in_changes_between_members_as_percent_of_their_mean_size": 18.6}, "r²SCAN-D4 against ωB97M-V": {"on_each_member's_sign": {"agree": 3, "disagree": 0}, "on_each_pair's_order": {"agree": 3, "disagree": 0}, "mean_difference": 0.0533, "mean_absolute_difference_as_percent_of_the_mean_size": 3.1, "mean_absolute_difference_in_changes_between_members_as_percent_of_their_mean_size": 31.7}, "B2GP-PLYP-D3(BJ) against ωB97M-V": {"on_each_member's_sign": {"agree": 3, "disagree": 0}, "on_each_pair's_order": {"agree": 3, "disagree": 0}, "mean_difference": -0.01, "mean_absolute_difference_as_percent_of_the_mean_size": 0.5, "mean_absolute_difference_in_changes_between_members_as_percent_of_their_mean_size": 5.4}, "CCSD(T) against ωB97M-V": {"on_each_member's_sign": {"agree": 2, "disagree": 0}, "on_each_pair's_order": {"agree": 1, "disagree": 0}, "mean_difference": 0.075, "mean_absolute_difference_as_percent_of_the_mean_size": 1.0, "mean_absolute_difference_in_changes_between_members_as_percent_of_their_mean_size": 11.9}}}, {"quantity": "the adiabatic ionisation energy, in eV", "methods_and_checks": ["Single points in PySCF, in a triple-zeta basis with diffuse functions (quadruple zeta for CCSD(T)), on ωB97X-D3(BJ) structures, with a shared spin–orbit shift and, unless the value is vertical, zero-point energy. A member may never have been made. Each ion has the lowest form that any start reached. Other isomers weren't searched for, and may lie lower. The check that follows covers only the members that are marked as within it. On 23 measured adiabatic ionisation energies of transition metals' compounds (small oxides, carbonyls, Cp compounds and three monofluorides), ωB97M-V is off by a mean of 0.22 eV (2.9%), which passes the limit of 5% that was set beforehand, as do its trends."], "members": [{"member": "MoF", "ωB97M-V": 7.86, "PBE0-D3(BJ)": 8.05, "r²SCAN-D4": 8.26, "B2GP-PLYP-D3(BJ)": 7.9, "CCSD(T)": 8.01}, {"member": "MoCpF", "ωB97M-V": 6.69, "PBE0-D3(BJ)": 6.58, "r²SCAN-D4": 6.55, "B2GP-PLYP-D3(BJ)": 6.66, "CCSD(T)": 6.69}, {"member": "MoCp2F", "ωB97M-V": 6.09, "PBE0-D3(BJ)": 6.08, "r²SCAN-D4": 6.08, "B2GP-PLYP-D3(BJ)": 5.93}], "agreement": {"margin": 0.05, "all methods": {"on_each_member's_sign": {"agree": 3, "disagree": 0}, "on_each_pair's_order": {"agree": 3, "disagree": 0}}, "PBE0-D3(BJ) against ωB97M-V": {"on_each_member's_sign": {"agree": 3, "disagree": 0}, "on_each_pair's_order": {"agree": 3, "disagree": 0}, "mean_difference": 0.0233, "mean_absolute_difference_as_percent_of_the_mean_size": 1.5, "mean_absolute_difference_in_changes_between_members_as_percent_of_their_mean_size": 16.9}, "r²SCAN-D4 against ωB97M-V": {"on_each_member's_sign": {"agree": 3, "disagree": 0}, "on_each_pair's_order": {"agree": 3, "disagree": 0}, "mean_difference": 0.0833, "mean_absolute_difference_as_percent_of_the_mean_size": 2.7, "mean_absolute_difference_in_changes_between_members_as_percent_of_their_mean_size": 30.5}, "B2GP-PLYP-D3(BJ) against ωB97M-V": {"on_each_member's_sign": {"agree": 3, "disagree": 0}, "on_each_pair's_order": {"agree": 3, "disagree": 0}, "mean_difference": -0.05, "mean_absolute_difference_as_percent_of_the_mean_size": 1.1, "mean_absolute_difference_in_changes_between_members_as_percent_of_their_mean_size": 11.3}, "CCSD(T) against ωB97M-V": {"on_each_member's_sign": {"agree": 2, "disagree": 0}, "on_each_pair's_order": {"agree": 1, "disagree": 0}, "mean_difference": 0.075, "mean_absolute_difference_as_percent_of_the_mean_size": 1.0, "mean_absolute_difference_in_changes_between_members_as_percent_of_their_mean_size": 12.8}}}, {"quantity": "the adiabatic electron affinity, in eV", "methods_and_checks": ["Single points in PySCF, in a triple-zeta basis with diffuse functions (quadruple zeta for CCSD(T)), on ωB97X-D3(BJ) structures, with a shared spin–orbit shift and, unless the value is vertical, zero-point energy. A member may never have been made. Each ion has the lowest form that any start reached. Other isomers weren't searched for, and may lie lower. The check that follows covers only the members that are marked as within it. On 36 measured adiabatic electron affinities of transition metals' compounds (mostly oxides and carbonyls, with only two halides), ωB97M-V is off by a mean of 0.20 eV (9.8%), which passes the limit of 12% that was set beforehand, as do its trends."], "members": [{"member": "MoF", "note": "The methods disagree on the spin of MoF⁻: the septet is lower in r²SCAN-D4, by up to 0.07 eV. The relaxed MoF⁻ is taken as the quintet in every method.", "ωB97M-V": 0.88, "PBE0-D3(BJ)": 0.65, "r²SCAN-D4": 0.61, "B2GP-PLYP-D3(BJ)": 0.79, "CCSD(T)": 0.94}, {"member": "MoCpF", "note": "In the reference determinant of B2GP-PLYP-D3(BJ), MoCpF⁻ is a mixture of spins (⟨S²⟩ is 0.96, against 0.75 for a pure doublet), which makes B2GP-PLYP-D3(BJ) less sure.", "ωB97M-V": 0.54, "PBE0-D3(BJ)": 0.39, "r²SCAN-D4": 0.43, "B2GP-PLYP-D3(BJ)": 0.61, "CCSD(T)": 0.7}, {"member": "MoCp2F", "ωB97M-V": 0.75, "PBE0-D3(BJ)": 0.76, "r²SCAN-D4": 0.78, "B2GP-PLYP-D3(BJ)": 0.96}], "agreement": {"margin": 0.05, "all methods": {"on_each_member's_sign": {"agree": 3, "disagree": 0}, "on_each_pair's_order": {"agree": 2, "disagree": 1}}, "PBE0-D3(BJ) against ωB97M-V": {"on_each_member's_sign": {"agree": 3, "disagree": 0}, "on_each_pair's_order": {"agree": 2, "disagree": 1}, "mean_difference": -0.123, "mean_absolute_difference_as_percent_of_the_mean_size": 18.0, "mean_absolute_difference_in_changes_between_members_as_percent_of_their_mean_size": 70.6}, "r²SCAN-D4 against ωB97M-V": {"on_each_member's_sign": {"agree": 3, "disagree": 0}, "on_each_pair's_order": {"agree": 2, "disagree": 1}, "mean_difference": -0.117, "mean_absolute_difference_as_percent_of_the_mean_size": 18.9, "mean_absolute_difference_in_changes_between_members_as_percent_of_their_mean_size": 88.2}, "B2GP-PLYP-D3(BJ) against ωB97M-V": {"on_each_member's_sign": {"agree": 3, "disagree": 0}, "on_each_pair's_order": {"agree": 2, "disagree": 1}, "mean_difference": 0.0633, "mean_absolute_difference_as_percent_of_the_mean_size": 17.1, "mean_absolute_difference_in_changes_between_members_as_percent_of_their_mean_size": 88.2}, "CCSD(T) against ωB97M-V": {"on_each_member's_sign": {"agree": 2, "disagree": 0}, "on_each_pair's_order": {"agree": 1, "disagree": 0}, "mean_difference": 0.11, "mean_absolute_difference_as_percent_of_the_mean_size": 15.5, "mean_absolute_difference_in_changes_between_members_as_percent_of_their_mean_size": 29.4}}}, {"quantity": "the peak of the total cross section for ionisation by electrons, in Å²", "methods_and_checks": ["The binary-encounter-Bethe (BEB) model, on PySCF's Hartree–Fock orbitals with its threshold moved to DFT's ionisation energy, or on G₀W₀'s levels from ωB97X-D3(BJ). Both have core potentials beyond Ne. On 1 measured peak cross section of a transition metal's compound, BEB on Hartree–Fock's levels is off by 0.30 Å² (2.0%), but that is too few to judge."], "members": [{"member": "MoF", "BEB on Hartree–Fock's levels": 6.17, "BEB on G₀W₀'s levels": 7.57}, {"member": "MoCpF", "BEB on Hartree–Fock's levels": 16.3, "BEB on G₀W₀'s levels": 19.3}, {"member": "MoCp2F", "BEB on Hartree–Fock's levels": 27.0, "BEB on G₀W₀'s levels": 32.0}], "agreement": {"BEB on G₀W₀'s levels against BEB on Hartree–Fock's levels": {"on_each_member's_sign": {"agree": 3, "disagree": 0}, "on_each_pair's_order": {"agree": 3, "disagree": 0}, "mean_difference": 3.13, "mean_absolute_difference_as_percent_of_the_mean_size": 19.0, "mean_absolute_difference_in_changes_between_members_as_percent_of_their_mean_size": 17.3}}}, {"quantity": "the mean static electronic polarisability, in Å³", "methods_and_checks": ["ωB97M-V without its VV10 term, in PySCF, with all electrons in x2c-TZVPPall and diffuse functions. The polarisability is the electronic part alone, from the dipole in small static fields. The check that follows covers only the members that are marked as within it. On 16 measured polarisabilities (of hydrides, halides, three metallocenes and OsO4), ωB97M-V is off by a mean of 0.31 Å³ (3.6%), which passes the limit of 6% that was set beforehand, as do its trends."], "members": [{"member": "MoF", "ωB97M-V": 8.7}, {"member": "MoCpF", "ωB97M-V": 13.0}, {"member": "MoCp2F", "ωB97M-V": 20.4}]}]}